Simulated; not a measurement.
{"material": "amorphous Si₀.₈Sc₀.₂O₁.₉ on 4H-SiC", "family": "amorphous insulators on GaN and silicon carbide", "design": {"channel": "4H-SiC", "host": "Si", "guest": "Sc", "share": 0.2, "nitrogen": 0}, "what": "one periodic stack of amorphous Si₀.₈Sc₀.₂O₁.₉ and 4H-SiC(0001), with two interfaces", "formula": "Sc8C120H24O88Si152", "method": "Quenched from the melt with the learned potential PET-MAD, and partly relaxed in r²SCAN with the channel's inner planes held. The barriers use this stack's line-up, HSE06 edges for the channel, and dielectric-dependent PBE0 edges for the vibrating glass. The channel is two mirrored halves, whose backs are capped with hydrogen and face each other across a gap.", "check_against_measurements": {"summary": "Barriers for holes were compared with 18 photoemission values from three groups, mostly of simple oxides on GaN. A change of insulator within one group's values was 0.63 eV off, against 1.03 eV for predicting no change, but among the metal oxides alone it was hardly better than predicting no change. Barriers for electrons failed the same check (1.6 eV off, no better than no change), and oxynitrides, the interface's own dipole and the other properties are unchecked.", "properties": {"barrier for holes": {"bar": "missed, with an error in a change of 0.63 eV, where 0.5 was allowed and predicting no change gives 1.03", "least_change_taken_as_resolved": "0.65 eV"}}, "failed": {"barrier for electrons": "an error in a change of 1.63 eV, against a bar of 0.50 and 1.60 for predicting no change"}}, "known_limit": "Against 12 measured cases on GaN and SiC, ten of this method's conduction edges were within about 0.8 eV, as often high as low. MgO's was about 3 eV too low, and that of an oxide of Al and Ti 1.5 eV too high. So a change in the barrier for electrons between insulators was no better than predicting none.", "caveats": ["By our own rule, a cell is partly crystallised if its cations' strongest Bragg peak is over half a perfect crystal's. Glassy ones have 0.15 to 0.4 of it, and some lie between.", "The hybrid's gaps of these glasses can miss those of real films by about 2 eV either way. Silica's is 9.9 eV against a measured 8.9 (Afanas'ev and Stesmans, 2000), and MgO's barriers on GaN are 2.3 eV for holes and 0.1 for electrons, against a measured 1.2 and 2.8 (Supardan and colleagues, 2019)."], "against_photoemission": "This very pair wasn't compared. In the check's SiO₂ on 4H-SiC, the insulator's conduction edge over the channel's valence edge is 0.13 eV above one group's measured value, and the barrier for holes is 0.88 eV above one group's measured value. This design may miss by another amount.", "quench_ps": 13.8, "partly_crystallised": false, "strongest_bragg_peak_of_the_cations": 0.188, "barriers_ev": {"electrons": 1.996, "holes": 3.92}, "r2scan_gap_at_one_k_point_ev": 2.402, "largest_force_left_ev_angstrom": 0.101, "structure_from_learned_potential": {"lattice_angstrom": [[9.228, 5.328, 0.0], [-9.228, 5.328, 0.0], [0.0, 0.0, 48.164]], "sites_fractional": [["Si", 0.0066, 0.5082, 0.5696], ["Si", 0.1692, 0.8354, 0.5663], ["Si", 0.0, 0.9984, 0.5689], ["Si", 0.1663, 0.3354, 0.5675], ["Si", 0.3347, 0.6701, 0.5672], ["Si", 0.333, 0.1722, 0.5694], ["Si", 0.4979, 0.5014, 0.5695], ["Si", 0.6659, 0.8387, 0.5709], ["Si", 0.5038, 0.0049, 0.5686], ["Si", 0.6675, 0.3333, 0.5693], ["Si", 0.8346, 0.6722, 0.5698], ["Si", 0.8333, 0.1697, 0.5681], ["C", 0.1683, 0.6687, 0.5538], ["C", 0.3363, 0.0064, 0.5565], ["C", 0.1652, 0.1667, 0.5556], ["C", 0.3342, 0.5025, 0.5551], ["C", 0.5012, 0.8373, 0.5558], ["C", 0.5021, 0.3365, 0.5564], ["C", 0.6658, 0.6694, 0.5575], ["C", 0.8347, 0.0023, 0.5564], ["C", 0.6679, 0.1697, 0.5545], ["C", 0.8349, 0.5033, 0.5578], ["C", 0.0004, 0.8341, 0.5551], ["C", 0.0006, 0.338, 0.5564], ["Si", 0.1666, 0.6664, 0.5158], ["Si", 0.3343, 0.0017, 0.5168], ["Si", 0.1662, 0.1661, 0.5166], ["Si", 0.3338, 0.5005, 0.5164], ["Si", 0.5006, 0.8343, 0.5167], ["Si", 0.5005, 0.3338, 0.517], ["Si", 0.6663, 0.6671, 0.5175], ["Si", 0.8334, 0.0002, 0.5171], ["Si", 0.6666, 0.167, 0.5162], ["Si", 0.8337, 0.5007, 0.5174], ["Si", 0.9996, 0.8332, 0.5164], ["Si", 0.0, 0.3344, 0.5168], ["C", 0.1667, 0.5, 0.5037], ["C", 0.3333, 0.8333, 0.5037], ["C", 0.1667, 1.0, 0.5037], ["C", 0.3333, 0.3333, 0.5037], ["C", 0.5, 0.6667, 0.5037], ["C", 0.5, 0.1667, 0.5037], ["C", 0.6667, 0.5, 0.5037], ["C", 0.8333, 0.8333, 0.5037], ["C", 0.6667, 1.0, 0.5037], ["C", 0.8333, 0.3333, 0.5037], ["C", 0.0, 0.6667, 0.5037], ["C", 0.0, 0.1667, 0.5037], ["Si", 0.1667, 0.5, 0.4644], ["Si", 0.3333, 0.8333, 0.4644], ["Si", 0.1667, 1.0, 0.4644], ["Si", 0.3333, 0.3333, 0.4644], ["Si", 0.5, 0.6667, 0.4644], ["Si", 0.5, 0.1667, 0.4644], ["Si", 0.6667, 0.5, 0.4644], ["Si", 0.8333, 0.8333, 0.4644], ["Si", 0.6667, 1.0, 0.4644], ["Si", 0.8333, 0.3333, 0.4644], ["Si", 0.0, 0.6667, 0.4644], ["Si", 0.0, 0.1667, 0.4644], ["C", 0.1667, 0.6667, 0.4513], ["C", 0.3333, 0.0, 0.4513], ["C", 0.1667, 0.1667, 0.4513], ["C", 0.3333, 0.5, 0.4513], ["C", 0.5, 0.8333, 0.4513], ["C", 0.5, 0.3333, 0.4513], ["C", 0.6667, 0.6667, 0.4513], ["C", 0.8333, 0.0, 0.4513], ["C", 0.6667, 0.1667, 0.4513], ["C", 0.8333, 0.5, 0.4513], ["C", 0.0, 0.8333, 0.4513], ["C", 0.0, 0.3333, 0.4513], ["Si", 0.1667, 0.6667, 0.4121], ["Si", 0.3333, 0.0, 0.4121], ["Si", 0.1667, 0.1667, 0.4121], ["Si", 0.3333, 0.5, 0.4121], ["Si", 0.5, 0.8333, 0.4121], ["Si", 0.5, 0.3333, 0.4121], ["Si", 0.6667, 0.6667, 0.4121], ["Si", 0.8333, 0.0, 0.4121], ["Si", 0.6667, 0.1667, 0.4121], ["Si", 0.8333, 0.5, 0.4121], ["Si", 0.0, 0.8333, 0.4121], ["Si", 0.0, 0.3333, 0.4121], ["C", 1.0, 0.5, 0.3992], ["C", 0.1667, 0.8333, 0.3992], ["C", 0.0, 0.0, 0.3992], ["C", 0.1667, 0.3333, 0.3992], ["C", 0.3333, 0.6667, 0.3992], ["C", 0.3333, 0.1667, 0.3992], ["C", 0.5, 0.5, 0.3992], ["C", 0.6667, 0.8333, 0.3992], ["C", 0.5, 1.0, 0.3992], ["C", 0.6667, 0.3333, 0.3992], ["C", 0.8333, 0.6667, 0.3992], ["C", 0.8333, 0.1667, 0.3992], ["Si", 1.0, 0.5, 0.3599], ["Si", 0.1667, 0.8333, 0.3599], ["Si", 0.0, 0.0, 0.3599], ["Si", 0.1667, 0.3333, 0.3599], ["Si", 0.3333, 0.6667, 0.3599], ["Si", 0.3333, 0.1667, 0.3599], ["Si", 0.5, 0.5, 0.3599], ["Si", 0.6667, 0.8333, 0.3599], ["Si", 0.5, 1.0, 0.3599], ["Si", 0.6667, 0.3333, 0.3599], ["Si", 0.8333, 0.6667, 0.3599], ["Si", 0.8333, 0.1667, 0.3599], ["C", 0.1667, 0.6667, 0.3468], ["C", 0.3333, 0.0, 0.3468], ["C", 0.1667, 0.1667, 0.3468], ["C", 0.3333, 0.5, 0.3468], ["C", 0.5, 0.8333, 0.3468], ["C", 0.5, 0.3333, 0.3468], ["C", 0.6667, 0.6667, 0.3468], ["C", 0.8333, 0.0, 0.3468], ["C", 0.6667, 0.1667, 0.3468], ["C", 0.8333, 0.5, 0.3468], ["C", 0.0, 0.8333, 0.3468], ["C", 0.0, 0.3333, 0.3468], ["H", 0.1667, 0.6667, 0.3246], ["H", 0.3333, 0.0, 0.3246], ["H", 0.1667, 0.1667, 0.3246], ["H", 0.3333, 0.5, 0.3246], ["H", 0.5, 0.8333, 0.3246], ["H", 0.5, 0.3333, 0.3246], ["H", 0.6667, 0.6667, 0.3246], ["H", 0.8333, 0.0, 0.3246], ["H", 0.6667, 0.1667, 0.3246], ["H", 0.8333, 0.5, 0.3246], ["H", 0.0, 0.8333, 0.3246], ["H", 0.0, 0.3333, 0.3246], ["Si", 0.0034, 0.5081, 0.9992], ["Si", 0.1681, 0.8388, 0.9987], ["Si", 0.0017, 0.0037, 0.9996], ["Si", 0.1704, 0.3328, 0.9987], ["Si", 0.3357, 0.6708, 0.9995], ["Si", 0.3377, 0.1678, 0.002], ["Si", 0.501, 0.5019, 0.9996], ["Si", 0.6682, 0.8371, 0.9995], ["Si", 0.5029, 0.0045, 0.0015], ["Si", 0.6695, 0.3386, 0.001], ["Si", 0.8316, 0.6711, 0.9987], ["Si", 0.8335, 0.1716, 0.999], ["C", 0.1691, 0.6719, 0.0124], ["C", 0.3342, 0.0004, 0.014], ["C", 0.1698, 0.1684, 0.0131], ["C", 0.3328, 0.5014, 0.0122], ["C", 0.5015, 0.8368, 0.0129], ["C", 0.5023, 0.3364, 0.0138], ["C", 0.6663, 0.6697, 0.0134], ["C", 0.8353, 0.0055, 0.0122], ["C", 0.6702, 0.1716, 0.0137], ["C", 0.8357, 0.5047, 0.0123], ["C", 0.0004, 0.8363, 0.0122], ["C", 0.0032, 0.3376, 0.0112], ["Si", 0.1671, 0.6677, 0.0519], ["Si", 0.333, 0.9995, 0.0527], ["Si", 0.167, 0.1669, 0.0523], ["Si", 0.333, 0.5001, 0.0518], ["Si", 0.5001, 0.8335, 0.0522], ["Si", 0.5006, 0.3342, 0.0526], ["Si", 0.6667, 0.6673, 0.0521], ["Si", 0.8335, 0.0008, 0.0518], ["Si", 0.6675, 0.1675, 0.0526], ["Si", 0.8337, 0.501, 0.0519], ["Si", 0.9999, 0.8338, 0.0517], ["Si", 0.0006, 0.3341, 0.0515], ["C", 0.1667, 0.5, 0.0652], ["C", 0.3333, 0.8333, 0.0652], ["C", 0.1667, 1.0, 0.0652], ["C", 0.3333, 0.3333, 0.0652], ["C", 0.5, 0.6667, 0.0652], ["C", 0.5, 0.1667, 0.0652], ["C", 0.6667, 0.5, 0.0652], ["C", 0.8333, 0.8333, 0.0652], ["C", 0.6667, 1.0, 0.0652], ["C", 0.8333, 0.3333, 0.0652], ["C", 0.0, 0.6667, 0.0652], ["C", 0.0, 0.1667, 0.0652], ["Si", 0.1667, 0.5, 0.1046], ["Si", 0.3333, 0.8333, 0.1046], ["Si", 0.1667, 1.0, 0.1046], ["Si", 0.3333, 0.3333, 0.1046], ["Si", 0.5, 0.6667, 0.1046], ["Si", 0.5, 0.1667, 0.1046], ["Si", 0.6667, 0.5, 0.1046], ["Si", 0.8333, 0.8333, 0.1046], ["Si", 0.6667, 1.0, 0.1046], ["Si", 0.8333, 0.3333, 0.1046], ["Si", 0.0, 0.6667, 0.1046], ["Si", 0.0, 0.1667, 0.1046], ["C", 0.1667, 0.6667, 0.1176], ["C", 0.3333, 0.0, 0.1176], ["C", 0.1667, 0.1667, 0.1176], ["C", 0.3333, 0.5, 0.1176], ["C", 0.5, 0.8333, 0.1176], ["C", 0.5, 0.3333, 0.1176], ["C", 0.6667, 0.6667, 0.1176], ["C", 0.8333, 0.0, 0.1176], ["C", 0.6667, 0.1667, 0.1176], ["C", 0.8333, 0.5, 0.1176], ["C", 0.0, 0.8333, 0.1176], ["C", 0.0, 0.3333, 0.1176], ["Si", 0.1667, 0.6667, 0.1568], ["Si", 0.3333, 0.0, 0.1568], ["Si", 0.1667, 0.1667, 0.1568], ["Si", 0.3333, 0.5, 0.1568], ["Si", 0.5, 0.8333, 0.1568], ["Si", 0.5, 0.3333, 0.1568], ["Si", 0.6667, 0.6667, 0.1568], ["Si", 0.8333, 0.0, 0.1568], ["Si", 0.6667, 0.1667, 0.1568], ["Si", 0.8333, 0.5, 0.1568], ["Si", 0.0, 0.8333, 0.1568], ["Si", 0.0, 0.3333, 0.1568], ["C", 1.0, 0.5, 0.1698], ["C", 0.1667, 0.8333, 0.1698], ["C", 0.0, 0.0, 0.1698], ["C", 0.1667, 0.3333, 0.1698], ["C", 0.3333, 0.6667, 0.1698], ["C", 0.3333, 0.1667, 0.1698], ["C", 0.5, 0.5, 0.1698], ["C", 0.6667, 0.8333, 0.1698], ["C", 0.5, 1.0, 0.1698], ["C", 0.6667, 0.3333, 0.1698], ["C", 0.8333, 0.6667, 0.1698], ["C", 0.8333, 0.1667, 0.1698], ["Si", 1.0, 0.5, 0.2091], ["Si", 0.1667, 0.8333, 0.2091], ["Si", 0.0, 0.0, 0.2091], ["Si", 0.1667, 0.3333, 0.2091], ["Si", 0.3333, 0.6667, 0.2091], ["Si", 0.3333, 0.1667, 0.2091], ["Si", 0.5, 0.5, 0.2091], ["Si", 0.6667, 0.8333, 0.2091], ["Si", 0.5, 1.0, 0.2091], ["Si", 0.6667, 0.3333, 0.2091], ["Si", 0.8333, 0.6667, 0.2091], ["Si", 0.8333, 0.1667, 0.2091], ["C", 0.1667, 0.6667, 0.2222], ["C", 0.3333, 0.0, 0.2222], ["C", 0.1667, 0.1667, 0.2222], ["C", 0.3333, 0.5, 0.2222], ["C", 0.5, 0.8333, 0.2222], ["C", 0.5, 0.3333, 0.2222], ["C", 0.6667, 0.6667, 0.2222], ["C", 0.8333, 0.0, 0.2222], ["C", 0.6667, 0.1667, 0.2222], ["C", 0.8333, 0.5, 0.2222], ["C", 0.0, 0.8333, 0.2222], ["C", 0.0, 0.3333, 0.2222], ["H", 0.1667, 0.6667, 0.2444], ["H", 0.3333, 0.0, 0.2444], ["H", 0.1667, 0.1667, 0.2444], ["H", 0.3333, 0.5, 0.2444], ["H", 0.5, 0.8333, 0.2444], ["H", 0.5, 0.3333, 0.2444], ["H", 0.6667, 0.6667, 0.2444], ["H", 0.8333, 0.0, 0.2444], ["H", 0.6667, 0.1667, 0.2444], ["H", 0.8333, 0.5, 0.2444], ["H", 0.0, 0.8333, 0.2444], ["H", 0.0, 0.3333, 0.2444], ["Si", 0.3564, 0.1412, 0.6853], ["O", 0.6052, 0.638, 0.7544], ["Si", 0.32, 0.3379, 0.6153], ["O", 0.3404, 0.6753, 0.9658], ["O", 0.2864, 0.959, 0.8837], ["O", 0.8432, 0.6923, 0.6037], ["O", 0.7851, 0.4287, 0.6846], ["O", 0.8766, 0.4126, 0.7742], ["O", 0.8008, 0.0272, 0.6786], ["Si", 0.2952, 0.6846, 0.8002], ["O", 0.8289, 0.2714, 0.7204], ["O", 0.3844, 0.5385, 0.7035], ["O", 0.9016, 0.6566, 0.7284], ["Sc", 0.6515, 0.6691, 0.9471], ["O", 0.6149, 0.428, 0.7216], ["O", 0.3371, 0.5967, 0.8215], ["Si", 0.5116, 0.1759, 0.9558], ["Si", 0.1871, 0.6882, 0.614], ["Si", 0.1662, 0.249, 0.6707], ["O", 0.36, 0.1628, 0.9677], ["O", 0.5392, 0.063, 0.8227], ["Si", 0.3268, 0.4705, 0.8417], ["O", 0.3287, 0.0995, 0.8037], ["O", 0.6563, 0.4409, 0.7734], ["O", 0.8999, 0.2022, 0.8595], ["O", 0.3219, 0.6758, 0.6011], ["Si", 0.6855, 0.7921, 0.7382], ["O", 0.5017, 0.4997, 0.9662], ["O", 0.735, 0.1086, 0.9102], ["Si", 0.0142, 0.5358, 0.9322], ["O", 0.4771, 0.1474, 0.9232], ["O", 0.6462, 0.9319, 0.8714], ["O", 0.0116, 0.8676, 0.8893], ["O", 0.9833, 0.4887, 0.848], ["Si", 0.6317, 0.4238, 0.6865], ["O", 0.8229, 0.8552, 0.6468], ["O", 0.6625, 0.8503, 0.6039], ["Si", 0.672, 0.17, 0.6159], ["O", 0.2218, 0.7382, 0.6457], ["O", 0.1953, 0.125, 0.9246], ["Sc", 0.8221, 0.4442, 0.7289], ["O", 0.1791, 0.3355, 0.6011], ["O", 0.1009, 0.3792, 0.7555], ["O", 0.3036, 0.8332, 0.8107], ["Si", 0.5938, 0.211, 0.8397], ["Si", 0.8852, 0.6997, 0.8963], ["O", 0.6659, 0.8367, 0.966], ["O", 0.1638, 0.8012, 0.693], ["O", 0.5114, 0.0321, 0.9677], ["O", 0.9049, 0.3726, 0.9214], ["O", 0.6677, 0.3116, 0.6035], ["Si", 0.9255, 0.8346, 0.6236], ["Si", 0.2495, 0.8946, 0.7203], ["Sc", 0.4835, 0.0106, 0.897], ["Si", 0.1007, 0.1623, 0.9448], ["O", 0.7392, 0.7002, 0.9057], ["Si", 0.3416, 0.6972, 0.9328], ["O", 0.8392, 0.6083, 0.8672], ["O", 0.337, 0.8186, 0.7319], ["O", 0.0131, 0.0228, 0.9657], ["Sc", 0.2393, 0.9738, 0.932], ["O", 0.0313, 0.8159, 0.6447], ["O", 0.4675, 0.4786, 0.6033], ["Sc", 0.2409, 0.382, 0.7269], ["O", 0.5134, 0.734, 0.6614], ["O", 0.0822, 0.3168, 0.6868], ["O", 0.4103, 0.7293, 0.7752], ["Sc", 0.6505, 0.9076, 0.6432], ["O", 0.1773, 0.8233, 0.5997], ["O", 0.1691, 0.3088, 0.9646], ["O", 0.0393, 0.54, 0.6035], ["O", 0.4624, 0.2346, 0.8489], ["Sc", 0.8463, 0.2431, 0.6833], ["Si", 0.1763, 0.847, 0.6609], ["Si", 0.7523, 0.1041, 0.8761], ["O", 0.286, 0.0225, 0.6602], ["O", 0.3714, 0.059, 0.7119], ["Si", 0.7776, 0.4523, 0.7951], ["O", 0.8768, 0.6026, 0.8118], ["Si", 0.3136, 0.1833, 0.8312], ["O", 0.5273, 0.0264, 0.6026], ["O", 0.1314, 0.5859, 0.7898], ["O", 0.6198, 0.8983, 0.7443], ["Si", 0.4044, 0.9995, 0.8012], ["O", 0.6528, 0.3216, 0.9664], ["O", 0.4652, 0.5511, 0.8614], ["O", 0.9641, 0.8986, 0.6971], ["O", 0.0061, 0.5249, 0.9654], ["O", 0.0054, 0.3227, 0.8103], ["O", 0.292, 0.3406, 0.6478], ["O", 0.314, 0.3315, 0.8242], ["O", 0.8253, 0.1804, 0.9646], ["Si", 0.0135, 0.3546, 0.8437], ["O", 0.6008, 0.5432, 0.6729], ["Si", 0.8646, 0.2133, 0.9323], ["O", 0.1774, 0.5873, 0.9214], ["Si", 0.9491, 0.6192, 0.8427], ["O", 0.0521, 0.094, 0.6575], ["O", 0.9968, 0.9752, 0.6027], ["Si", 0.5292, 0.6386, 0.6857], ["O", 0.9896, 0.1787, 0.9241], ["O", 0.6616, 0.754, 0.7056], ["O", 0.3739, 0.8567, 0.9232], ["O", 0.1728, 0.8522, 0.965], ["O", 0.8183, 0.6708, 0.9655], ["Sc", 0.5829, 0.7194, 0.8839], ["Si", 0.1424, 0.9203, 0.8664], ["O", 0.8571, 0.8717, 0.7455], ["Si", 0.4636, 0.8665, 0.7548], ["O", 0.5093, 0.2676, 0.6747], ["Si", 0.91, 0.9664, 0.6736], ["O", 0.6803, 0.1349, 0.6478], ["O", 0.3273, 0.1966, 0.6032], ["O", 0.4694, 0.6769, 0.9181], ["O", 0.0887, 0.7805, 0.8457], ["O", 0.1695, 0.402, 0.857], ["O", 0.2567, 0.215, 0.6949], ["O", 0.8169, 0.1759, 0.6017], ["O", 0.173, 0.0632, 0.8484], ["O", 0.4683, 0.0052, 0.7704], ["Si", 0.034, 0.4163, 0.7815], ["O", 0.9602, 0.6391, 0.9175], ["Si", 0.9602, 0.8265, 0.7279], ["Si", 0.5549, 0.4689, 0.7508], ["O", 0.7087, 0.3375, 0.8202], ["O", 0.6531, 0.181, 0.8686], ["O", 0.1287, 0.9063, 0.739], ["O", 0.3843, 0.3703, 0.7512]]}, "structure_after_r2scan": {"lattice_angstrom": [[9.228, 5.328, 0.0], [-9.228, 5.328, 0.0], [0.0, 0.0, 48.164]], "sites_fractional": [["Si", 0.0045, 0.504, 0.5693], ["Si", 0.1682, 0.8324, 0.5667], ["Si", 0.9987, 0.9949, 0.5692], ["Si", 0.1653, 0.3325, 0.5677], ["Si", 0.334, 0.6669, 0.5673], ["Si", 0.3319, 0.1687, 0.5694], ["Si", 0.4967, 0.4979, 0.5696], ["Si", 0.665, 0.835, 0.5708], ["Si", 0.5026, 0.0015, 0.5686], ["Si", 0.6664, 0.3299, 0.5696], ["Si", 0.833, 0.668, 0.5696], ["Si", 0.8328, 0.1668, 0.5681], ["C", 0.1674, 0.6662, 0.554], ["C", 0.3349, 0.0031, 0.5567], ["C", 0.1638, 0.1636, 0.5559], ["C", 0.3332, 0.4998, 0.5553], ["C", 0.5004, 0.8343, 0.556], ["C", 0.5015, 0.3335, 0.5566], ["C", 0.6646, 0.6662, 0.5575], ["C", 0.834, 0.9995, 0.5567], ["C", 0.667, 0.1668, 0.5547], ["C", 0.8334, 0.5, 0.5578], ["C", 0.9998, 0.8312, 0.5554], ["C", 0.9998, 0.3348, 0.5565], ["Si", 0.1665, 0.6661, 0.5159], ["Si", 0.334, 0.0012, 0.5168], ["Si", 0.1657, 0.1655, 0.5167], ["Si", 0.3336, 0.5002, 0.5164], ["Si", 0.5005, 0.8337, 0.5168], ["Si", 0.5005, 0.3333, 0.5171], ["Si", 0.6658, 0.6664, 0.5174], ["Si", 0.8333, 0.9997, 0.5171], ["Si", 0.6664, 0.1666, 0.5163], ["Si", 0.8333, 0.4999, 0.5173], ["Si", 0.9996, 0.8328, 0.5165], ["Si", 1.0, 0.3338, 0.5168], ["C", 0.1667, 0.5, 0.5037], ["C", 0.3333, 0.8333, 0.5037], ["C", 0.1667, 1.0, 0.5037], ["C", 0.3333, 0.3333, 0.5037], ["C", 0.5, 0.6667, 0.5037], ["C", 0.5, 0.1667, 0.5037], ["C", 0.6667, 0.5, 0.5037], ["C", 0.8333, 0.8333, 0.5037], ["C", 0.6667, 1.0, 0.5037], ["C", 0.8333, 0.3333, 0.5037], ["C", 0.0, 0.6667, 0.5037], ["C", 0.0, 0.1667, 0.5037], ["Si", 0.1667, 0.5, 0.4644], ["Si", 0.3333, 0.8333, 0.4644], ["Si", 0.1667, 1.0, 0.4644], ["Si", 0.3333, 0.3333, 0.4644], ["Si", 0.5, 0.6667, 0.4644], ["Si", 0.5, 0.1667, 0.4644], ["Si", 0.6667, 0.5, 0.4644], ["Si", 0.8333, 0.8333, 0.4644], ["Si", 0.6667, 1.0, 0.4644], ["Si", 0.8333, 0.3333, 0.4644], ["Si", 0.0, 0.6667, 0.4644], ["Si", 0.0, 0.1667, 0.4644], ["C", 0.1667, 0.6667, 0.4513], ["C", 0.3333, 0.0, 0.4513], ["C", 0.1667, 0.1667, 0.4513], ["C", 0.3333, 0.5, 0.4513], ["C", 0.5, 0.8333, 0.4513], ["C", 0.5, 0.3333, 0.4513], ["C", 0.6667, 0.6667, 0.4513], ["C", 0.8333, 0.0, 0.4513], ["C", 0.6667, 0.1667, 0.4513], ["C", 0.8333, 0.5, 0.4513], ["C", 0.0, 0.8333, 0.4513], ["C", 0.0, 0.3333, 0.4513], ["Si", 0.1667, 0.6667, 0.4121], ["Si", 0.3333, 0.0, 0.4121], ["Si", 0.1667, 0.1667, 0.4121], ["Si", 0.3333, 0.5, 0.4121], ["Si", 0.5, 0.8333, 0.4121], ["Si", 0.5, 0.3333, 0.4121], ["Si", 0.6667, 0.6667, 0.4121], ["Si", 0.8333, 0.0, 0.4121], ["Si", 0.6667, 0.1667, 0.4121], ["Si", 0.8333, 0.5, 0.4121], ["Si", 0.0, 0.8333, 0.4121], ["Si", 0.0, 0.3333, 0.4121], ["C", 1.0, 0.5, 0.3992], ["C", 0.1667, 0.8333, 0.3992], ["C", 0.0, 0.0, 0.3992], ["C", 0.1667, 0.3333, 0.3992], ["C", 0.3333, 0.6667, 0.3992], ["C", 0.3333, 0.1667, 0.3992], ["C", 0.5, 0.5, 0.3992], ["C", 0.6667, 0.8333, 0.3992], ["C", 0.5, 1.0, 0.3992], ["C", 0.6667, 0.3333, 0.3992], ["C", 0.8333, 0.6667, 0.3992], ["C", 0.8333, 0.1667, 0.3992], ["Si", 1.0, 0.5, 0.3599], ["Si", 0.1667, 0.8333, 0.3599], ["Si", 0.0, 0.0, 0.3599], ["Si", 0.1667, 0.3333, 0.3599], ["Si", 0.3333, 0.6667, 0.3599], ["Si", 0.3333, 0.1667, 0.3599], ["Si", 0.5, 0.5, 0.3599], ["Si", 0.6667, 0.8333, 0.3599], ["Si", 0.5, 1.0, 0.3599], ["Si", 0.6667, 0.3333, 0.3599], ["Si", 0.8333, 0.6667, 0.3599], ["Si", 0.8333, 0.1667, 0.3599], ["C", 0.1667, 0.6667, 0.3468], ["C", 0.3333, 0.0, 0.3468], ["C", 0.1667, 0.1667, 0.3468], ["C", 0.3333, 0.5, 0.3468], ["C", 0.5, 0.8333, 0.3468], ["C", 0.5, 0.3333, 0.3468], ["C", 0.6667, 0.6667, 0.3468], ["C", 0.8333, 0.0, 0.3468], ["C", 0.6667, 0.1667, 0.3468], ["C", 0.8333, 0.5, 0.3468], ["C", 0.0, 0.8333, 0.3468], ["C", 0.0, 0.3333, 0.3468], ["H", 0.1667, 0.6667, 0.3246], ["H", 0.3333, 0.0, 0.3246], ["H", 0.1667, 0.1667, 0.3246], ["H", 0.3333, 0.5, 0.3246], ["H", 0.5, 0.8333, 0.3246], ["H", 0.5, 0.3333, 0.3246], ["H", 0.6667, 0.6667, 0.3246], ["H", 0.8333, 0.0, 0.3246], ["H", 0.6667, 0.1667, 0.3246], ["H", 0.8333, 0.5, 0.3246], ["H", 0.0, 0.8333, 0.3246], ["H", 0.0, 0.3333, 0.3246], ["Si", 0.0002, 0.5031, 0.9995], ["Si", 0.1653, 0.8343, 0.9995], ["Si", 0.9996, 0.0003, 0.0002], ["Si", 0.1679, 0.3288, 0.999], ["Si", 0.3325, 0.666, 1.0], ["Si", 0.3354, 0.1644, 0.0022], ["Si", 0.4986, 0.4985, 0.0002], ["Si", 0.6655, 0.8333, 0.9996], ["Si", 0.5002, 0.0008, 0.0018], ["Si", 0.6665, 0.3343, 0.001], ["Si", 0.8299, 0.6676, 0.9991], ["Si", 0.8309, 0.1671, 0.9994], ["C", 0.1663, 0.6674, 0.0125], ["C", 0.3321, 0.9973, 0.0142], ["C", 0.168, 0.1652, 0.0133], ["C", 0.3305, 0.4979, 0.0124], ["C", 0.4988, 0.8331, 0.0128], ["C", 0.5002, 0.3332, 0.0139], ["C", 0.6647, 0.6667, 0.0136], ["C", 0.833, 0.0017, 0.0124], ["C", 0.6681, 0.1682, 0.0138], ["C", 0.8332, 0.5009, 0.0124], ["C", 0.9983, 0.8332, 0.0125], ["C", 0.0009, 0.3339, 0.0112], ["Si", 0.1666, 0.6669, 0.0519], ["Si", 0.3326, 0.9989, 0.0528], ["Si", 0.167, 0.1664, 0.0524], ["Si", 0.3325, 0.4994, 0.0519], ["Si", 0.4997, 0.833, 0.0522], ["Si", 0.5002, 0.3336, 0.0526], ["Si", 0.6664, 0.6668, 0.0521], ["Si", 0.833, 0.0001, 0.0519], ["Si", 0.6673, 0.167, 0.0526], ["Si", 0.8331, 0.5002, 0.0519], ["Si", 0.9994, 0.8332, 0.0519], ["Si", 0.0003, 0.3335, 0.0515], ["C", 0.1667, 0.5, 0.0652], ["C", 0.3333, 0.8333, 0.0652], ["C", 0.1667, 1.0, 0.0652], ["C", 0.3333, 0.3333, 0.0652], ["C", 0.5, 0.6667, 0.0652], ["C", 0.5, 0.1667, 0.0652], ["C", 0.6667, 0.5, 0.0652], ["C", 0.8333, 0.8333, 0.0652], ["C", 0.6667, 1.0, 0.0652], ["C", 0.8333, 0.3333, 0.0652], ["C", 0.0, 0.6667, 0.0652], ["C", 0.0, 0.1667, 0.0652], ["Si", 0.1667, 0.5, 0.1046], ["Si", 0.3333, 0.8333, 0.1046], ["Si", 0.1667, 1.0, 0.1046], ["Si", 0.3333, 0.3333, 0.1046], ["Si", 0.5, 0.6667, 0.1046], ["Si", 0.5, 0.1667, 0.1046], ["Si", 0.6667, 0.5, 0.1046], ["Si", 0.8333, 0.8333, 0.1046], ["Si", 0.6667, 1.0, 0.1046], ["Si", 0.8333, 0.3333, 0.1046], ["Si", 0.0, 0.6667, 0.1046], ["Si", 0.0, 0.1667, 0.1046], ["C", 0.1667, 0.6667, 0.1176], ["C", 0.3333, 0.0, 0.1176], ["C", 0.1667, 0.1667, 0.1176], ["C", 0.3333, 0.5, 0.1176], ["C", 0.5, 0.8333, 0.1176], ["C", 0.5, 0.3333, 0.1176], ["C", 0.6667, 0.6667, 0.1176], ["C", 0.8333, 0.0, 0.1176], ["C", 0.6667, 0.1667, 0.1176], ["C", 0.8333, 0.5, 0.1176], ["C", 0.0, 0.8333, 0.1176], ["C", 0.0, 0.3333, 0.1176], ["Si", 0.1667, 0.6667, 0.1568], ["Si", 0.3333, 0.0, 0.1568], ["Si", 0.1667, 0.1667, 0.1568], ["Si", 0.3333, 0.5, 0.1568], ["Si", 0.5, 0.8333, 0.1568], ["Si", 0.5, 0.3333, 0.1568], ["Si", 0.6667, 0.6667, 0.1568], ["Si", 0.8333, 0.0, 0.1568], ["Si", 0.6667, 0.1667, 0.1568], ["Si", 0.8333, 0.5, 0.1568], ["Si", 0.0, 0.8333, 0.1568], ["Si", 0.0, 0.3333, 0.1568], ["C", 1.0, 0.5, 0.1698], ["C", 0.1667, 0.8333, 0.1698], ["C", 0.0, 0.0, 0.1698], ["C", 0.1667, 0.3333, 0.1698], ["C", 0.3333, 0.6667, 0.1698], ["C", 0.3333, 0.1667, 0.1698], ["C", 0.5, 0.5, 0.1698], ["C", 0.6667, 0.8333, 0.1698], ["C", 0.5, 1.0, 0.1698], ["C", 0.6667, 0.3333, 0.1698], ["C", 0.8333, 0.6667, 0.1698], ["C", 0.8333, 0.1667, 0.1698], ["Si", 1.0, 0.5, 0.2091], ["Si", 0.1667, 0.8333, 0.2091], ["Si", 0.0, 0.0, 0.2091], ["Si", 0.1667, 0.3333, 0.2091], ["Si", 0.3333, 0.6667, 0.2091], ["Si", 0.3333, 0.1667, 0.2091], ["Si", 0.5, 0.5, 0.2091], ["Si", 0.6667, 0.8333, 0.2091], ["Si", 0.5, 1.0, 0.2091], ["Si", 0.6667, 0.3333, 0.2091], ["Si", 0.8333, 0.6667, 0.2091], ["Si", 0.8333, 0.1667, 0.2091], ["C", 0.1667, 0.6667, 0.2222], ["C", 0.3333, 0.0, 0.2222], ["C", 0.1667, 0.1667, 0.2222], ["C", 0.3333, 0.5, 0.2222], ["C", 0.5, 0.8333, 0.2222], ["C", 0.5, 0.3333, 0.2222], ["C", 0.6667, 0.6667, 0.2222], ["C", 0.8333, 0.0, 0.2222], ["C", 0.6667, 0.1667, 0.2222], ["C", 0.8333, 0.5, 0.2222], ["C", 0.0, 0.8333, 0.2222], ["C", 0.0, 0.3333, 0.2222], ["H", 0.1667, 0.6667, 0.2444], ["H", 0.3333, 0.0, 0.2444], ["H", 0.1667, 0.1667, 0.2444], ["H", 0.3333, 0.5, 0.2444], ["H", 0.5, 0.8333, 0.2444], ["H", 0.5, 0.3333, 0.2444], ["H", 0.6667, 0.6667, 0.2444], ["H", 0.8333, 0.0, 0.2444], ["H", 0.6667, 0.1667, 0.2444], ["H", 0.8333, 0.5, 0.2444], ["H", 0.0, 0.8333, 0.2444], ["H", 0.0, 0.3333, 0.2444], ["Si", 0.3508, 0.1239, 0.6852], ["O", 0.5974, 0.6103, 0.7552], ["Si", 0.3184, 0.3316, 0.6151], ["O", 0.3325, 0.6634, 0.9662], ["O", 0.2631, 0.9287, 0.8857], ["O", 0.8393, 0.6836, 0.6038], ["O", 0.7794, 0.4112, 0.685], ["O", 0.8589, 0.3802, 0.7741], ["O", 0.7947, 0.0107, 0.6794], ["Si", 0.2779, 0.6407, 0.7994], ["O", 0.8246, 0.2506, 0.7197], ["O", 0.3814, 0.5222, 0.7043], ["O", 0.8941, 0.6336, 0.7283], ["Sc", 0.6486, 0.6619, 0.9475], ["O", 0.6064, 0.4037, 0.722], ["O", 0.3316, 0.5545, 0.8184], ["Si", 0.5076, 0.1698, 0.9556], ["Si", 0.183, 0.6789, 0.6135], ["Si", 0.1632, 0.2347, 0.6705], ["O", 0.3568, 0.1571, 0.9677], ["O", 0.5236, 0.0204, 0.8241], ["Si", 0.3134, 0.4322, 0.8407], ["O", 0.3141, 0.0551, 0.8044], ["O", 0.6373, 0.4093, 0.7745], ["O", 0.8875, 0.1658, 0.8601], ["O", 0.3206, 0.6708, 0.6013], ["Si", 0.6787, 0.7646, 0.7393], ["O", 0.4995, 0.4955, 0.9668], ["O", 0.7271, 0.0879, 0.911], ["Si", 0.0035, 0.5204, 0.9325], ["O", 0.4709, 0.1358, 0.9231], ["O", 0.6343, 0.9004, 0.8731], ["O", 0.9838, 0.838, 0.8871], ["O", 0.9616, 0.4466, 0.8485], ["Si", 0.6258, 0.4051, 0.6867], ["O", 0.8173, 0.8416, 0.6472], ["O", 0.6615, 0.8428, 0.6041], ["Si", 0.6715, 0.164, 0.6158], ["O", 0.2114, 0.72, 0.6459], ["O", 0.188, 0.1129, 0.9249], ["Sc", 0.8146, 0.4207, 0.7287], ["O", 0.1778, 0.3313, 0.6015], ["O", 0.0872, 0.3522, 0.7557], ["O", 0.2954, 0.7895, 0.8119], ["Si", 0.5791, 0.1724, 0.8397], ["Si", 0.8662, 0.6706, 0.8958], ["O", 0.6616, 0.8294, 0.9661], ["O", 0.1527, 0.785, 0.6926], ["O", 0.5064, 0.0268, 0.9679], ["O", 0.8934, 0.357, 0.9218], ["O", 0.6668, 0.3061, 0.6039], ["Si", 0.9211, 0.8253, 0.6233], ["Si", 0.2427, 0.8757, 0.7197], ["Sc", 0.4691, 0.9939, 0.8973], ["Si", 0.097, 0.1554, 0.9452], ["O", 0.72, 0.6692, 0.9055], ["Si", 0.3323, 0.682, 0.9333], ["O", 0.8214, 0.5706, 0.8677], ["O", 0.3348, 0.8005, 0.7292], ["O", 0.0098, 0.0173, 0.9663], ["Sc", 0.2338, 0.9645, 0.9334], ["O", 0.0236, 0.8042, 0.6452], ["O", 0.4657, 0.4734, 0.6036], ["Sc", 0.233, 0.3648, 0.7269], ["O", 0.5115, 0.721, 0.6624], ["O", 0.0802, 0.3024, 0.6871], ["O", 0.3735, 0.6805, 0.7715], ["Sc", 0.6455, 0.8942, 0.6429], ["O", 0.1756, 0.8171, 0.6004], ["O", 0.1662, 0.3021, 0.9649], ["O", 0.0353, 0.5318, 0.6034], ["O", 0.4454, 0.1914, 0.8495], ["Sc", 0.8432, 0.2267, 0.6824], ["Si", 0.1684, 0.831, 0.6604], ["Si", 0.7407, 0.072, 0.8772], ["O", 0.2821, 0.0056, 0.6603], ["O", 0.3622, 0.0421, 0.7123], ["Si", 0.7593, 0.417, 0.7954], ["O", 0.8577, 0.5641, 0.8129], ["Si", 0.2981, 0.1422, 0.8311], ["O", 0.5263, 0.0209, 0.6028], ["O", 0.1084, 0.5446, 0.7929], ["O", 0.6089, 0.8652, 0.7471], ["Si", 0.3904, 0.9561, 0.8023], ["O", 0.6478, 0.3156, 0.9663], ["O", 0.4454, 0.5142, 0.8617], ["O", 0.9574, 0.8837, 0.6982], ["O", 0.9991, 0.5145, 0.9656], ["O", 0.9791, 0.2789, 0.8098], ["O", 0.289, 0.3273, 0.648], ["O", 0.3024, 0.2917, 0.8242], ["O", 0.8205, 0.1704, 0.965], ["Si", 0.9951, 0.3155, 0.8431], ["O", 0.5941, 0.5246, 0.6737], ["Si", 0.8567, 0.1986, 0.9326], ["O", 0.1676, 0.5745, 0.9218], ["Si", 0.9326, 0.5807, 0.8435], ["O", 0.0466, 0.0784, 0.6583], ["O", 0.9932, 0.9682, 0.6033], ["Si", 0.5247, 0.6222, 0.686], ["O", 0.9857, 0.1704, 0.9244], ["O", 0.6566, 0.7335, 0.7066], ["O", 0.3718, 0.8444, 0.9242], ["O", 0.1682, 0.8433, 0.9658], ["O", 0.8162, 0.667, 0.9658], ["Sc", 0.5627, 0.6853, 0.884], ["Si", 0.1226, 0.8846, 0.8667], ["O", 0.85, 0.8441, 0.7469], ["Si", 0.4472, 0.8297, 0.7541], ["O", 0.5052, 0.2486, 0.675], ["Si", 0.9039, 0.9502, 0.6741], ["O", 0.6811, 0.1266, 0.6477], ["O", 0.3255, 0.1907, 0.6033], ["O", 0.4552, 0.6554, 0.9182], ["O", 0.0752, 0.7404, 0.8473], ["O", 0.1548, 0.3684, 0.8549], ["O", 0.2528, 0.1993, 0.6947], ["O", 0.817, 0.1717, 0.602], ["O", 0.1552, 0.0246, 0.8478], ["O", 0.4522, 0.963, 0.7715], ["Si", 0.0131, 0.379, 0.7818], ["O", 0.9471, 0.6218, 0.9179], ["Si", 0.9535, 0.8037, 0.7281], ["Si", 0.5427, 0.4406, 0.751], ["O", 0.6894, 0.2947, 0.8191], ["O", 0.643, 0.1502, 0.8687], ["O", 0.1216, 0.8794, 0.7397], ["O", 0.3717, 0.3446, 0.7511]]}, "definitions": "The barrier for holes is the channel's valence edge less the insulator's, and that for electrons is the insulator's conduction edge less the channel's. By our own rule, the glass's valence edge passes over one filled level for every 20 anions, which in oxides usually puts it 0.2 to 0.7 eV under the highest, and with nitrogen can put it further. Its conduction edge passes over up to as many empty levels that are spread over fewer than ten atoms.", "run_times": ["r²SCAN and HSE06 on the channel's crystal (8 atoms): 8 s on 16 vCPUs (Intel Xeon).", "melt, quench and vibrations of the glass with PET-MAD, 6 runs (116 atoms): 1,742 to 3,213 s each on 4 vCPUs (AMD EPYC, Intel Xeon).", "r²SCAN relaxation of the glass in the DFT code, 6 runs (116 atoms): 104 to 599 s each on 16 vCPUs (AMD EPYC, Intel Xeon).", "levels of the glass in the DFT code, once with HSE06 and twice with dielectric-dependent PBE0, 6 runs (116 atoms): 260 to 508 s each on 16 vCPUs (AMD EPYC, Intel Xeon).", "melt and quench of the insulator on the channel with PET-MAD, 10 runs (296 atoms): 792 to 1,860 s each on 16 vCPUs (AMD EPYC, Intel Xeon).", "r²SCAN relaxation of the stack in the DFT code, 10 runs (392 atoms): 234 to 524 s each on 16 vCPUs (AMD EPYC, Intel Xeon)."]}